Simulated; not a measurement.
{"formula": "BiAs2S4", "space_group": "P1", "property": "electric field gradients and quadrupole couplings", "method": {"name": "r²SCAN+rVV10", "program": "dft", "known_error": "In our tests on 74 crystals, 83 quadrupole couplings of various elements lay typically 10% from the measured ones, and within 25% four times in five, though small ones can be far off."}, "notes": ["The gradients are for atoms at rest. Vzz is the tensor's principal value of largest size. A coupling is the size of eQVzz/h, for the isotope's tabulated quadrupole moment Q (Stone, IAEA, INDC(NDS)-0833, 2021, and for Bi arXiv:2503.19488). A site's number counts its element's sites in the structure's order. The gradients are calculated with harder PAW data than usual, which can change the gradients at elements other than Bi by about a tenth.", "Spin–orbit coupling is left out, which can move the gradients at and beside Bi. In our tests it moved some heavy elements' by next to nothing, and Bi's in Bi₂Se₃ by over half.", "The remaining notes are on the crystal's structure and ground state.", "Without spin–orbit coupling, the gap in r²SCAN+rVV10 of a compound of Pb, Bi or Po can be far wider than the real one, as it is in PbTe and Bi₂Te₃.", "With spin–orbit coupling a gap in r²SCAN+rVV10 is usually too narrow, so it needn't be nearer the real one than the gap without."], "caution": "Some of these results are doubtful; see the notes after them.", "structure": {"cell": {"a": 7.033, "b": 7.358, "c": 7.817, "alpha": 98.87, "beta": 109.88, "gamma": 108.39}, "sites": [["Bi", "1a", 0, 0, 0], ["Bi", "1a", 0.2053, 0.4585, 0.7309], ["As", "1a", 0.1472, 0.7736, 0.4078], ["As", "1a", 0.626, 0.3143, 0.3332], ["As", "1a", 0.6443, 0.2437, 0.8476], ["As", "1a", 0.6498, 0.6596, 0.4596], ["S", "1a", 0.2532, 0.7986, 0.1764], ["S", "1a", 0.3595, 0.2219, 0.5792], ["S", "1a", 0.3915, 0.2979, 0.0425], ["S", "1a", 0.5547, 0.9369, 0.8821], ["S", "1a", 0.8205, 0.8031, 0.2839], ["S", "1a", 0.863, 0.1572, 0.693], ["S", "1a", 0.9212, 0.6924, 0.7318], ["S", "1a", 0.9773, 0.4051, 0.3378]], "relaxed_in": "r²SCAN+rVV10", "starting_structure": "a calculated one from the Alexandria database"}, "values": {"sites": {"Bi1": {"Vzz_1e21_V_per_m2": 18.5, "asymmetry": 0.18, "Vzz_axis": "at 87° to its shortest bond (to S)", "isotope": "209Bi", "quadrupole_coupling_size_MHz": 189, "highest_NQR_line_MHz": 31.4}, "Bi2": {"Vzz_1e21_V_per_m2": 34.6, "asymmetry": 0.93, "Vzz_axis": "at 85° to its shortest bond (to S)", "isotope": "209Bi", "quadrupole_coupling_size_MHz": 353, "highest_NQR_line_MHz": 54.5}, "As1": {"Vzz_1e21_V_per_m2": -20.8, "asymmetry": 0.77, "isotope": "75As", "quadrupole_coupling_size_MHz": 156, "highest_NQR_line_MHz": 85.5}, "As2": {"Vzz_1e21_V_per_m2": -21.3, "asymmetry": 0.4, "isotope": "75As", "quadrupole_coupling_size_MHz": 160, "highest_NQR_line_MHz": 82.3}, "As3": {"Vzz_1e21_V_per_m2": -18.3, "asymmetry": 0.68, "isotope": "75As", "quadrupole_coupling_size_MHz": 137, "highest_NQR_line_MHz": 73.8}, "As4": {"Vzz_1e21_V_per_m2": -19.6, "asymmetry": 0.62, "isotope": "75As", "quadrupole_coupling_size_MHz": 148, "highest_NQR_line_MHz": 78.4}, "S1": {"Vzz_1e21_V_per_m2": 15.0, "asymmetry": 0.7, "isotope": "33S", "quadrupole_coupling_size_MHz": 25.1, "highest_NQR_line_MHz": 13.5}, "S2": {"Vzz_1e21_V_per_m2": -12.2, "asymmetry": 0.81, "isotope": "33S", "quadrupole_coupling_size_MHz": 20.4, "highest_NQR_line_MHz": 11.3}, "S3": {"Vzz_1e21_V_per_m2": 13.2, "asymmetry": 0.78, "isotope": "33S", "quadrupole_coupling_size_MHz": 22.2, "highest_NQR_line_MHz": 12.2}, "S4": {"Vzz_1e21_V_per_m2": 15.4, "asymmetry": 0.64, "isotope": "33S", "quadrupole_coupling_size_MHz": 25.8, "highest_NQR_line_MHz": 13.7}, "S5": {"Vzz_1e21_V_per_m2": -18.9, "asymmetry": 0.51, "isotope": "33S", "quadrupole_coupling_size_MHz": 31.7, "highest_NQR_line_MHz": 16.5}, "S6": {"Vzz_1e21_V_per_m2": 8.61, "asymmetry": 0.79, "isotope": "33S", "quadrupole_coupling_size_MHz": 14.4, "highest_NQR_line_MHz": 7.94}, "S7": {"Vzz_1e21_V_per_m2": -14.7, "asymmetry": 0.76, "isotope": "33S", "quadrupole_coupling_size_MHz": 24.6, "highest_NQR_line_MHz": 13.4}, "S8": {"Vzz_1e21_V_per_m2": 8.63, "asymmetry": 0.37, "isotope": "33S", "quadrupole_coupling_size_MHz": 14.5, "highest_NQR_line_MHz": 7.4}}}, "ground_state": {"method": "r²SCAN+rVV10", "program": "dft", "energy_above_hull_meV_per_atom": 90, "magnetic_order": "none"}, "notes_on_the_results": {"notes": ["By Löwdin's projections, Bi1's p orbital along the axis of Vzz holds 0.70 electrons, and the two across it 0.74 each on average; Bi2's p orbital along the axis of Vzz holds 0.68 electrons, and the two across it 0.76 each on average. These counts move charge from anions to cations, so they compare only between sites with like neighbours, and to about 0.03 electron. In our tests an imbalance of under 0.2 electron followed the gradient poorly.", "Where the asymmetry is near 1, Vzz's sign and axis say little."]}, "run_times": {"this_property": ["r²SCAN+rVV10 single point with electric field gradients (14 atoms, 120 k-points, 800 eV cutoff): 53 s on 16 vCPUs (AMD EPYC).", "r²SCAN+rVV10 single point (14 atoms, 120 k-points): 29 s on 16 vCPUs (AMD EPYC).", "Together these used 22 vCPU-minutes."]}}